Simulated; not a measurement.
{"formula": "Sr2SiSe4", "space_group": "Ama2", "property": "electronic permittivity and Born charges", "method": {"name": "HSE06 perturbation theory, with the ions held, on the structure from r²SCAN+rVV10", "program": "dft", "known_error": "In our tests of HSE06 on 19 crystals without moments, the electronic permittivity was typically 2% from the measured one, and at worst 35% too low."}, "notes": ["The indices and the reflectance, at normal incidence, hold well below the gap and above the vibrations, and the polarisability is by Clausius and Mossotti's relation. A single permittivity is a mean over directions, and the single index and the reflectance follow from the mean electronic permittivity. The principal indices are listed lowest first, and the birefringence is their spread.", "Tensors have x along a and y in the plane of a and b, and a Born tensor is that of the atom at its site's listed position, with a row for each direction of the field. An element's sites are numbered in the structure's order.", "The structure's stability wasn't tested in HSE06.", "The remaining notes are on the crystal's structure and ground state.", "The gap in r²SCAN+rVV10 is typically 20 to 30% too narrow, by our tests."], "caution": "Some of these results are doubtful; see the notes after them.", "values": {"electronic_permittivity": 5.01, "refractive_index": 2.24, "principal_refractive_indices": [2.205, 2.241, 2.265], "birefringence": 0.06, "reflectance_below_the_gap": 0.146, "electronic_polarisability_Å3_per_formula_unit": 27.0, "electronic_permittivity_tensor": [[5.02, 0, 0], [0, 4.86, 0], [0, 0, 5.13]], "born_charges_e": [{"site": "Sr1", "mean": 2.5, "tensor": [[2.72, 0.39, 0], [0.18, 2.57, 0], [0, 0, 2.19]]}, {"site": "Sr2", "mean": 2.53, "tensor": [[2.3, 0, 0], [0, 2.23, 0.24], [0, -0.09, 3.05]]}, {"site": "Si", "mean": 2.56, "tensor": [[2.54, 0, 0], [0, 2.4, -0.14], [0, -0.27, 2.73]]}, {"site": "Se1", "mean": -1.93, "tensor": [[-1.72, 0, 0], [0, -2.04, 0.06], [0, 0.04, -2.05]]}, {"site": "Se2", "mean": -1.91, "tensor": [[-1.54, 0, 0], [0, -2.21, 0.32], [0, 0.29, -2.0]]}, {"site": "Se3", "mean": -1.87, "tensor": [[-2.16, -0.03, 0.16], [-0.01, -1.48, -0.18], [0.16, -0.12, -1.97]]}]}, "structure": {"cell": {"a": 10.167, "b": 10.503, "c": 7.4}, "sites": [["Sr", "4a", 0, 0, 0], ["Sr", "4b", 0.25, 0.1908, 0.4417], ["Si", "4b", 0.25, 0.2733, 0.9589], ["Se", "4b", 0.25, 0.0815, 0.8123], ["Se", "4b", 0.25, 0.4267, 0.7387], ["Se", "8c", 0.0653, 0.2844, 0.1328]], "relaxed_in": "r²SCAN+rVV10", "starting_structure": "a calculated one, made by putting other elements into a structure from the Materials Project or the Crystallography Open Database and relaxing it with the learned potential PET-OMat"}, "ground_state": {"method": "r²SCAN+rVV10", "program": "dft", "energy_above_hull_meV_per_atom": 10, "magnetic_order": "none"}, "notes_on_the_results": {"notes": ["Those differ slightly, which adds to the error of any difference between the runs, and can by itself fail a check.", "The field's k-mesh was a little too coarse. So HSE06's response is corrected by two thirds of the change that r²SCAN shows from that mesh to a converged one, since HSE06's electronic permittivity changed by about that share in our tests. Uncorrected, the mean electronic permittivity is 4.93.", "The remaining notes are on the crystal's structure and ground state.", "The crystal lies 10 meV per atom above another structure of this formula, one from our own calculations in space group P2_1."]}, "run_times": {"this_property": ["HSE06 single point (14 atoms, 16 k-points): 20 s on 16 vCPUs (AMD EPYC).", "HSE06 DFPT permittivity and Born charges with their ground state (14 atoms, 16 k-points): 12 min on 32 vCPUs (AMD EPYC).", "r²SCAN DFPT permittivity and Born charges with their ground state (14 atoms, 16 k-points): 71 s on 16 vCPUs (AMD EPYC).", "r²SCAN DFPT permittivity and Born charges with their ground state (14 atoms, 48 k-points, further k-points of its own for the field's response): 27 s on 16 vCPUs (AMD EPYC).", "Together these used 6.7 vCPU-hours."]}}